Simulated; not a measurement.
{"formula": "TiSiTe3", "space_group": "R-3", "property": "a calculation that gave no result", "of": {"calculation": "the electrons' response", "settings": {"functional": "hse06"}}, "method": {"name": "the electrons' response in HSE06, for the crystal as relaxed in r²SCAN+rVV10", "program": "dft"}, "notes": ["The remaining notes are on the crystal's structure and ground state.", "Without a U, the gap in r²SCAN+rVV10 of a compound with moments on an open d shell can be several times too narrow.", "r²SCAN+rVV10 can choose the wrong magnetic order, or give one to a crystal that really has none."], "caution": "The crystal's structure or ground state is in some doubt; see the notes after the results.", "structure": {"cell": {"a": 6.86, "c": 21.079}, "sites": [["Ti", "6c", 0, 0, 0.1662], ["Si", "6c", 0, 0, 0.4458], ["Te", "18f", 0.0011, 0.3542, 0.4147]], "relaxed_in": "r²SCAN+rVV10", "starting_structure": "a calculated one from the Alexandria database"}, "ground_state": {"method": "r²SCAN+rVV10", "program": "dft", "energy_above_hull_meV_per_atom": 31, "magnetic_order": "antiferromagnetic", "kind_of_order_is_decided_in_this_method": false}, "notes_on_the_results": {"notes": ["The electrons, or their response, did not reach self-consistency.", "The remaining notes are on the crystal's structure and ground state.", "The magnetic order is undecided, since the states that were compared may fill their orbitals differently.", "In its magnetic order, a distortion strains the crystal by up to 0.7% and shifts atoms by up to 0.06 Å, which is averaged out in the structure that is given."]}, "run_times": {"this_calculation": ["HSE06 single point (20 atoms, 18 k-points, spin-polarised): 4.1 min on 16 vCPUs (Intel Xeon).", "HSE06 DFPT permittivity and Born charges with their ground state, stopped by an error, 2 runs (20 atoms, 18 k-points, spin-polarised): 38 to 50 min each on 32 vCPUs (Intel Xeon).", "Together these used 48 vCPU-hours."]}}